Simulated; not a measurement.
{"formula": "Sr2YAlTe5", "space_group": "Cmc2_1", "property": "point defect", "of": {"defect": "Al vacancy"}, "method": {"name": "r²SCAN+rVV10 supercell at one k-point, searched from several starting structures in PBEsol, corrected for its size, and set against HSE06's band edges", "program": "VASP 6.6.1, with our DFT code for the band edges and the permittivity, and pydefect 0.10.1 for the correction"}, "notes": ["Charges from +3 to −3 were calculated, in a supercell of 54 atoms whose images lie 11.9 Å apart. There, at one mean-value k-point, away from Γ, VASP relaxed 37 defect structures with PBEsol, and then, with r²SCAN+rVV10, the best at each charge that the defect held. A relaxation stops, often at its first step in the second functional, once it is predicted to gain under 4 meV more in the first or 8 meV in the second, and that gain is counted. One that runs out of steps may have up to 50 meV left. The size correction (after Kumagai and Oba) uses a static permittivity of 13.4 to 14.5 by axis.", "The remaining notes are on the crystal's structure and ground state.", "The gap in r²SCAN+rVV10 is typically 20 to 30% too narrow, by our tests.", "With spin–orbit coupling a gap in r²SCAN+rVV10 is usually too narrow, so it needn't be nearer the real one than the gap without."], "caution": "Some of these results are doubtful; see the notes after them.", "values": {"host_band_gap_eV": 1.76, "stable_charges": [2, 1, -1, -2, -3], "transition_levels": [{"charges": "+2/+1", "above_valence_band_eV": 0.12, "below_conduction_band_eV": 1.64}, {"charges": "+1/-1", "above_valence_band_eV": 0.52, "below_conduction_band_eV": 1.24}, {"charges": "-1/-2", "above_valence_band_eV": 1.13, "below_conduction_band_eV": 0.64}, {"charges": "-2/-3", "above_valence_band_eV": 1.22, "below_conduction_band_eV": 0.54}], "formation_energy_with_fermi_level_at_valence_band_top_eV": {"+3": 1.35, "+2": 0.79, "+1": 0.91, "0": 1.8, "-1": 1.95, "-2": 3.08, "-3": 4.31}, "formation_energy_with_fermi_level_in_mid_gap_eV": 1.07, "growth_for_these_energies": {"favours_the_defect": "most", "chemical_potentials_from_elements_at_0_K_eV": {"Al": -1.35}, "in_equilibrium_with": ["the phases into which the crystal would decompose, in its place", "solid SrTe from the Materials Project", "solid SrAl₂Te₄ (structure by analogy)", "solid SrY₂Te₄ (structure by analogy)", "solid YTe₃ from the Materials Project"]}, "opposite_growth": {"chemical_potentials_from_elements_at_0_K_eV": {"Al": 0.0}, "in_equilibrium_with": ["the phases into which the crystal would decompose, in its place", "elemental Al"], "adds_to_formation_energy_eV": 1.35}, "unpaired_electrons": {"+2": 1, "+1": 0, "-1": 0, "-2": 1, "-3": 0}, "capture_of_a_carrier": {"charge_before": 0, "captures": "hole", "zero_phonon_line_eV": 0.89, "relaxation_energy_eV": 0.69, "mean_phonon_energy_meV": null, "huang_rhys_factor": null, "classical_barrier_to_nonradiative_capture_eV": null, "emission_peak_if_radiative_eV": null, "emission_width_at_300_K_eV": null}}, "structure": {"cell": {"a": 4.361, "b": 19.802, "c": 13.788}, "sites": [["Sr", "4a", 0, 0.1196, 0], ["Sr", "4a", 0, 0.1237, 0.3566], ["Y", "4a", 0, 0.2044, 0.6563], ["Al", "4a", 0, 0.4393, 0.255], ["Te", "4a", 0, 0.0429, 0.6451], ["Te", "4a", 0, 0.2945, 0.0046], ["Te", "4a", 0, 0.3124, 0.3172], ["Te", "4a", 0, 0.3554, 0.6767], ["Te", "4a", 0, 0.5014, 0.4177]], "relaxed_in": "r²SCAN+rVV10", "starting_structure": "a calculated one from the Alexandria database"}, "ground_state": {"method": "r²SCAN+rVV10", "program": "our DFT code", "energy_above_hull_meV_per_atom": 9, "magnetic_order": "none"}, "notes_on_the_results": {"notes": ["Aligned by the mean electrostatic potential, HSE06's valence-band top lies 0.25 eV below r²SCAN+rVV10's, and its conduction-band bottom 0.10 eV above r²SCAN+rVV10's, whose gap is 1.41 eV with the supercell's settings. These values leave out spin–orbit coupling, which narrows the ground state's gap by 0.24 eV. Unless it is said below, a deep level stays put while those edges move, so its depth changes by that edge's shift.", "The level (+1/−1) takes more than one electron at once (negative U), and there the charge 0 lies 0.37 eV higher.", "At a charge of −3, its 4 nearest Te (at first 2.56 to 2.68 Å away) move about 0.05 Å outwards. At a charge of −2, with one unpaired electron and 58% of the atoms' spin on one Te, its 4 nearest Te (at first 2.56 to 2.68 Å away) move about 0.05 Å inwards. At a charge of −1, its 4 nearest Te (at first 2.56 to 2.68 Å away) move by up to 0.1 Å outwards and 0.5 Å inwards, and two Te have formed a bond of 2.83 Å. At a charge of +1, one Te atom nearby moves 2.6 Å, into the empty site, and then has 4 Te at 2.88 to 3.37 Å. At a charge of +2, with one unpaired electron and 79% of the atoms' spin on three Te, one Te atom nearby moves 2.4 Å, into the empty site, and then has 4 Te at 2.87 to 3.40 Å.", "These energies put the crystal 9 meV per atom above its competing phases of other formulas, which is within the functional's error, so it is taken as level with them, which narrows the chemical potentials' range or fixes them.", "At a charge of 0 the defect can capture a hole from the valence-band top, which frees 0.89 eV. The atoms then rearrange, by 26.6 amu^½ Å in mass-weighted distance, and give 0.69 eV to phonons, so the emission peaks at 0.20 eV. An atom moves by 1.5 Å or more, so that distance is too long if a like site lies nearer. By the forces that set off that motion, the phonons' mean energy is 3 meV, and so the Huang–Rhys factor is 219. That makes the band 0.11 eV wide at half its height in the cold, and 0.45 eV at 300 K. The two states' parabolas cross 0.01 eV up, which is the classical barrier to capture without light. Any error in HSE06's gap passes into these energies. This capture is at the level (+1/0), 0.89 eV above the valence-band top and 0.87 eV below the conduction-band bottom. That isn't among the levels above, since the state at a charge of 0 misses being stable by 0.37 eV where it comes nearest. In that state, with one unpaired electron and 38% of the atoms' spin on one Te, its 4 nearest Te (at first 2.56 to 2.68 Å away) move by up to 0.2 Å outwards and 0.6 Å inwards, and two Te have formed a bond of 2.83 Å. One pair of parabolas doesn't describe so long a move, so the phonons' energy, the Huang–Rhys factor and the barrier can't be trusted. By these energies so much of what the capture frees goes to phonons that it would hardly give light, so its peak and width are only for information. In our tests in GaN, this method's emission peaks were 0.15 to 0.9 eV too low.", "At a charge of −1 or above, the vacancy's holes can bond the anions around it in many ways. So further starting structures brought those anions together, or moved one towards the empty site. The most promising new structures, if any, were also relaxed in r²SCAN+rVV10, and count where it finds them clearly lower. A still lower one isn't ruled out. That near the valence-band top, and at so high a charge, (+2/+1) may not lie in the gap at all, given the error of the correction for the cell's size.", "With the Fermi level less than 0.33 eV below the conduction-band bottom its energy is below zero, so it would form until it had pushed the Fermi level back.", "At a charge of +3, where it isn't stable, the last carriers may be the band's own, which only so small a cell holds near the defect. The level (+2/+1) lies inside r²SCAN's own valence band, and would leave the gap if it moved with that edge to HSE06's. The charge −2 is stable by only 0.05 eV, which is within this method's error, so it may not be stable at all. At a charge of +1 and +2 it has in effect become Te on Al's site beside a vacancy of Te. No barrier to that change was calculated, so a plain vacancy may persist, with other levels. Only the nearest neighbours are listed, so longer bonds may be left out."], "on_the_method": {"known_error": "This sort of defect wasn't checked systematically, but donors' levels deeper than 0.1 eV were 0.4 eV from measured ones on average, and anion vacancies' 0.6 eV; formation energies were 0.5 eV off for Schottky and Frenkel pairs, nearly all in halides, and a like calculation of neutral oxygen vacancies was 0.8 eV off."}}, "run_times": {"this_property": ["Our DFT code, r²SCAN single point, 2 runs (18 atoms): 27 s (20 k-points) and 69 s (80 k-points) on 4 vCPUs (AMD EPYC).", "Our DFT code, r²SCAN single point with band energies (18 atoms, 20 k-points, bands at 54 k-points): 29 s on 16 vCPUs (AMD EPYC).", "Our DFT code, r²SCAN single point with band energies, 3 runs (18 atoms): from 31 s (20 k-points, bands at 10 k-points) to 64 s (60 k-points, bands at 4 k-points) on 4 vCPUs, summing to 2.1 min.", "Our DFT code, HSE06 single point (18 atoms, 24 k-points): 4.6 min on 32 vCPUs (Intel Xeon).", "Our DFT code, r²SCAN DFPT Γ-point phonons, permittivity and Born charges with their ground state (18 atoms, 24 k-points, 162-point k-mesh for the density and further k-points of its own for the field's response): 4.7 min on 16 vCPUs (Intel Xeon).", "pydefect, finite-size charge corrections, 42 runs: 1 to 4 s each on 4 vCPUs (AMD EPYC), summing to 1.8 min.", "Its runs, timed or not, include those on the perfect crystal, and any on an element, but not those behind its hull of competing phases."]}}